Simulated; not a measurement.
{"formula": "ZnSO4·7H2O", "space_group": "P2_12_12_1", "property": "relaxed structure and ground state", "method": {"name": "AM05", "program": "VASP 6.6.1", "in_general": "The crystal is relaxed with density functional theory in VASP, a plane-wave PAW code, using AM05, a GGA functional, with spin. DFT starts from a learned potential's guess (PET-MAD or PET-OMat) where that lies near the starting structure, and from the starting structure too where the guess goes far. A few collinear magnetic orders are tried wherever a moment survives, and the relaxation keeps the starting symmetry unless such an order lowers it. All this is at 0 K, for perfectly ordered crystals, without zero-point energy, spin–orbit coupling, a Hubbard U or long-range dispersion forces. VASP gives the energies, forces and stresses, and our own optimiser moves the atoms and the cell, with the stress corrected for the finite cutoff."}, "caution": "Some of these results are doubtful; see the notes after them.", "values": {"volume_Å3_per_atom": 9.0, "density_g_per_cm3": 1.97, "band_gap_eV": 5.03, "least_direct_gap_eV": 5.03, "magnetic_order": "none"}, "structure": {"cell": {"a": 6.717, "b": 11.914, "c": 12.139}, "sites": [["Zn", "4a", 0.0346, 0.0835, 0.3937], ["H", "4a", -0.0261, 0.5112, 0.3703], ["H", "4a", 0.0252, 0.8977, 0.5269], ["H", "4a", 0.0359, 0.6371, 0.8913], ["H", "4a", 0.0384, 0.5594, 0.4873], ["H", "4a", 0.0986, 0.2675, 0.2744], ["H", "4a", 0.1384, 0.7661, 0.2008], ["H", "4a", 0.1045, 0.9029, -0.0048], ["H", "4a", 0.2401, 0.5851, 0.9431], ["H", "4a", 0.1778, 0.7761, 0.9628], ["H", "4a", 0.2047, 0.8839, 0.4428], ["H", "4a", 0.1896, 0.4201, 0.726], ["H", "4a", 0.2008, 0.9182, 0.7215], ["H", "4a", 0.2438, 0.5453, 0.6844], ["H", "4a", 0.2576, 0.9534, 0.2436], ["S", "4a", -0.0011, 0.2174, 0.8209], ["O", "4a", -0.0062, 0.2411, 0.3263], ["O", "4a", 0.0101, 0.3426, 0.8243], ["O", "4a", 0.0491, 0.4925, 0.439], ["O", "4a", 0.0679, 0.1691, 0.9266], ["O", "4a", 0.0737, 0.9221, 0.4541], ["O", "4a", 0.1199, 0.6332, 0.9583], ["O", "4a", 0.1293, 0.175, 0.7286], ["O", "4a", 0.209, 0.6815, 0.7011], ["O", "4a", 0.1898, 0.0282, 0.24], ["O", "4a", 0.2025, 0.8576, 0.9516], ["O", "4a", 0.2371, 0.5367, 0.1699]], "relaxed_in": "AM05", "starting_structure": "a measured one from the Crystallography Open Database", "before_relaxation": {"space_group": "P2_12_12_1", "cell": {"a": 6.772, "b": 11.728, "c": 11.973}, "sites": [["Zn", "4a", 0.0399, 0.0777, 0.3939], ["H", "4a", 0.015, 0.518, 0.374], ["H", "4a", 0.026, 0.885, 0.496], ["H", "4a", 0.038, 0.631, 0.903], ["H", "4a", 0.06, 0.568, 0.475], ["H", "4a", 0.085, 0.254, 0.271], ["H", "4a", 0.092, 0.754, 0.193], ["H", "4a", 0.122, 0.904, 0.005], ["H", "4a", 0.176, 0.585, 0.945], ["H", "4a", 0.186, 0.81, 0.965], ["H", "4a", 0.197, 0.871, 0.432], ["H", "4a", 0.21, 0.436, 0.714], ["H", "4a", 0.216, 0.912, 0.724], ["H", "4a", 0.238, 0.542, 0.695], ["H", "4a", 0.246, 0.964, 0.25], ["S", "4a", 0.0092, 0.2266, 0.817], ["O", "4a", 0.0047, 0.2392, 0.3293], ["O", "4a", 0.0171, 0.3511, 0.814], ["O", "4a", 0.0657, 0.5097, 0.4376], ["O", "4a", 0.0737, 0.1851, 0.9247], ["O", "4a", 0.0737, 0.9147, 0.4512], ["O", "4a", 0.1091, 0.627, 0.96], ["O", "4a", 0.1369, 0.1803, 0.7287], ["O", "4a", 0.1924, 0.6886, 0.7047], ["O", "4a", 0.1939, 0.0288, 0.2485], ["O", "4a", 0.2032, 0.8642, 0.964], ["O", "4a", 0.2269, 0.5318, 0.1726]]}}, "measured": ["The calculation began from the structure of COD 9017540 (Anderson et al., Mineralogical Magazine, 2005)."], "notes_on_the_results": {"notes": ["Relaxed ZnSO₄·7H₂O: space group P2_12_12_1, 108 atoms in the primitive cell, 9.00 Å³ per atom, 1.97 g/cm³", "Neighbours: Zn has 6 O at 2.03 to 2.24 Å [ZnO₆ octahedron, uneven bonds, angles 86 to 95°]. H1, H5, H6, H7, H8, H9, H10, H13 and H14 have 1 O at 0.99 to 1.01 Å, and face 1 O at 1.65 to 1.75 Å (O–H···O 170 to 177°). H2, H3, H4, H11 and H12 have 1 O at 0.99 to 1.00 Å, and face 1 O at 1.77 to 1.94 Å (O–H···O 161 to 171°). S has 4 O (1 at 1.48, 2 at 1.49 and 1 at 1.51 Å). O1, O5, O6, O9, O10 and O11 have 2 H at 0.99 to 1.01 Å (104 to 110° apart) and 1 Zn at 2.03 to 2.24 Å. O2, O4, O7 and O8 have 1 S at 1.48 to 1.51 Å. O3 has 2 H at 0.99 and 1.00 Å (106° apart).", "The strongest bonds, judged by their lengths, form separate ZnO₆H₁₂, SO₄ and H₂O groups, and the shortest contact between those is H–O at 1.65 Å. Between atoms other than H it is O–O at 2.65 Å.", "This relaxation began from a learned potential's guess, far from the starting structure, from which the calculation couldn't be completed.", "Elemental S couldn't be calculated in AM05, so there is no formation energy.", "Elemental O couldn't be calculated in AM05, so there is no formation energy.", "Magnetism: no moments survive from a start with parallel spins.", "Band gap (AM05): 5.03 eV, direct, at Γ."]}, "run_times": {"this_calculation": ["The learned potential PET-MAD, first guess at the structure, which DFT may not use (108 atoms): 69 s on 4 vCPUs (Intel Xeon).", "VASP, AM05 single point, 2 runs (108 atoms, 8 k-points, spin-polarised, light settings): 2.7 to 3.0 h each on 32 vCPUs.", "The learned potential PET-OMat, finite-difference Hessian to precondition DFT's relaxation, 3 runs (108 atoms): 52 to 65 s each on 4 vCPUs, summing to 3.0 min.", "VASP, AM05 relaxation, 2 runs (108 atoms): 2.3 h (8 k-points, 12 steps) and 5.5 h (24 k-points, 13 steps) on 32 vCPUs (AMD EPYC).", "VASP, AM05 relaxation, unfinished (108 atoms, 4 k-points): 10 h on 32 vCPUs (AMD EPYC).", "VASP, AM05 single point with band energies (108 atoms, 12 k-points, bands at 50 k-points): 47 min on 32 vCPUs (AMD EPYC).", "Together these used 779 vCPU-hours."]}}